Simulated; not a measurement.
{"formula": "BaAg2", "space_group": "P6/mmm", "property": "Raman spectrum", "method": {"name": "harmonic modes at Γ, from force constants by perturbation theory in r²SCAN", "program": "The DFT code, with our own scripts for the modes and their symmetries", "known_error": "In our tests on 8 metals, half of 23 measured Raman lines were met within 2.1%, but three were 13 to 15% off."}, "notes": ["The lines' areas aren't calculated.", "The k-points can move a metal's low modes far: in our tests a denser mesh raised one by half in one metal, and made a large imaginary one real in another."], "caution": "Some of these results are doubtful; see the notes after them.", "values": {"lines_allowed_by_symmetry": 1, "strongest_line_cm-1": 126, "strongest_line_percent_of_area": null, "strongest_line_efficiency_1e-9_per_cm_per_sr": null, "total_efficiency_1e-9_per_cm_per_sr": null, "lines": [{"frequency_cm-1": 126, "symmetry": "E2g", "kinetic_energy_and_motion": "Ag 100%"}], "optical_modes_by_where_symmetry_allows_them": {"Raman": "E2g", "infrared": "A2u + E1u", "neither Raman nor infrared": "B1g"}}, "structure": {"cell": {"a": 4.859, "c": 4.363}, "sites": [["Ba", "1a", 0, 0, 0], ["Ag", "2d", "1/3", "2/3", 0.5]], "relaxed_in": "r²SCAN", "starting_structure": "a measured one from the Crystallography Open Database"}, "ground_state": {"method": "r²SCAN", "program": "dft", "energy_above_hull_meV_per_atom": 0, "magnetic_order": "none"}, "notes_on_the_results": {"notes": ["In r²SCAN the crystal has no gap, so any laser would be in resonance.", "A separate calculation of its harmonic spectrum, by frozen waves, found no imaginary mode at its own wavevectors.", "The remaining notes are on the crystal's structure and ground state.", "The crystal's relaxation moved far from the starting structure.", "Its volume ends 6% larger than in the measured structure from which it began, which is beyond the usual error.", "The crystal's relaxation began in space group Imma with 6 atoms in the primitive cell, and ended within 0.03 Å of the higher symmetry of space group P6/mmm."]}, "run_times": {"this_property": ["r²SCAN DFPT Γ-point phonons with their ground state (3 atoms, 2,940 k-points): 1.9 min on 16 vCPUs (AMD EPYC)."]}}